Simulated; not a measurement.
{"formula": "AuRhS2", "space_group": "P2/c", "property": "relaxed structure and formation energy", "method": {"name": "r²SCAN", "program": "dft", "known_error": "On compounds other than oxides and halides in our tests, it missed measured formation enthalpies by 0.06 eV per atom and volumes by 1.6% on average. Its competing phases and elements may have used any of our builds. Put on one zero, their energies agreed within 0.13 meV per atom in nine of ten, but about one magnetic run in fifty ended in another state."}, "notes": ["A learned potential took the relaxation's first steps, and DFT finished it. No distortion of lower symmetry was looked for, except any that an order of spins or orbitals brings, so the crystal may be unstable against one.", "The values with spin–orbit coupling rest on a further run, with no atom moved. All the others leave it out.", "The hull is built from a list of measured and predicted phases of these elements, in the same method. Most of those were relaxed by a learned potential and then loosely by DFT, which in a few left the potential's cell as it was.", "In our tests the cohesive energies of 22 transition metals missed by 0.4 eV per atom on average, and a compound carries its elements' errors in proportion.", "The formation energy is relative to fcc Au, fcc Rh and orthorhombic S₈."], "caution": "Some of these results are doubtful; see the notes after them.", "values": {"formation_energy_eV_per_atom": -0.445, "energy_above_hull_meV_per_atom": 59, "cohesive_energy_eV_per_atom": 4.14, "band_gap_eV": 0.42, "gap_is_direct": true, "least_direct_gap_eV": 0.42, "density_g_per_cm3": 8.17, "volume_Å3_per_atom": 18.51, "magnetic_order": "none", "formation_energy_with_spin_orbit_eV_per_atom": -0.438, "band_gap_with_spin_orbit_eV": 0.37, "least_direct_gap_with_spin_orbit_eV": 0.37, "dimensions_of_bonding": 3, "is_polar": false, "nearest_neighbours_Å": {"Au–S": 2.33, "Rh–S": 2.33}, "neighbours": {"Au": "2 S at 2.33 Å (180° apart) [2 more S at 3.49 Å]", "Rh": "6 S (2 at 2.33, 2 at 2.37 and 2 at 2.43 Å) [RhS₆ octahedron, angles 81 to 98°]", "S": "1 Au at 2.33 Å and 3 Rh (1 at 2.33, 1 at 2.37 and 1 at 2.43 Å)"}, "shortest_distances_of_other_pairs_Å": {"Au–Au": 3.08, "Rh–Rh": 3.55, "Au–Rh": 3.64}, "lowest_mixture_of_other_formulas": [{"formula": "Rh2S3", "space_group": "Pbcn", "share_of_atoms": 0.625, "formation_energy_eV_per_atom": -0.626, "structure_is_from": "the Materials Project"}, {"formula": "Au2S", "space_group": "Pn-3m", "share_of_atoms": 0.375, "formation_energy_eV_per_atom": -0.112, "structure_is_from": "the Materials Project"}], "energy_above_that_mixture_meV_per_atom": -12}, "structure": {"cell": {"a": 6.821, "b": 3.556, "c": 6.167, "beta": 98.24}, "sites": [["Au", "2a", 0, 0, 0], ["Rh", "2f", 0.5, 0.2481, 0.25], ["S", "4g", 0.3226, 0.2321, 0.5535]], "relaxed_in": "r²SCAN", "before_relaxation": {"source": "a calculated one from the Alexandria database", "space_group": "P2/c", "cell": {"a": 6.854, "b": 3.589, "c": 6.23, "beta": 98.46}, "sites": [["Au", "2a", 0, 0, 0], ["Rh", "2f", 0.5, 0.2486, 0.25], ["S", "4g", 0.3245, 0.2326, 0.5529]]}}, "notes_on_the_results": {"notes": ["With a gap as narrow as this crystal's, r²SCAN can put the wrong valley lowest, as it does in Ge.", "Through its 6 S, Rh shares edges with 6 Rh. That count leaves out Au.", "The crystal lies 59 meV per atom above another structure of this formula, one from OQMD in space group R-3m. That structure has a formation energy of −0.504 eV per atom and 19.0 Å³ per atom, and is listed with 4 atoms in its primitive cell. On its own mesh of k-points, that structure's gap is 1.1 eV in r²SCAN.", "No moments survive from a start with parallel spins.", "The band gap is direct, at the zone-boundary point k = (0, 0.5, 0). Here k is in the reciprocal axes of the conventional cell.", "Spin–orbit coupling changes the gap by at most a third, and on average narrows the direct gaps by under a third of the least one, so the bands are taken not to be inverted by it.", "In r²SCAN, a gap as narrow as this crystal's is often half the real one, or less."]}, "run_times": {"relaxation_and_ground_state": ["The learned potential PET-MAD, first guess at the structure, which DFT may not use (8 atoms): 13 s on 4 vCPUs (Intel Xeon).", "r²SCAN single point, 4 runs (8 atoms): from 7 s (252 k-points) to 13 s (288 k-points) on 4 vCPUs (AMD EPYC), summing to 39 s.", "r²SCAN relaxation (8 atoms, 120 k-points, 4 steps): 7 s on 16 vCPUs (AMD EPYC).", "r²SCAN single point with band energies (8 atoms, 150 k-points, bands at 228 k-points): 7 s on 16 vCPUs (AMD EPYC).", "r²SCAN single point with band energies, 2 runs (8 atoms, 150 k-points): 6 s (bands at 30 k-points) and 6 s (bands at 25 k-points) on 4 vCPUs (AMD EPYC).", "r²SCAN+SOC single point with band energies, 2 runs (8 atoms, 80 k-points): 7 s (bands at 14 k-points) and 10 s (with a search for the band edges over many further k-points) on 16 vCPUs (AMD EPYC).", "Together these used 13 vCPU-minutes."]}}